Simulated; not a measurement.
{"series": "cyclo[C(C)CHCHCHCH]* + O* → cyclo[C(C)CCHCHCH]* + OH*, on the clean faces of conductors", "what_changes": "the face", "about": "These values are gathered from the members' own records, and the series may have further members that aren't given here. A pair of members is compared in the methods that have both. The methods disagree on it if two put it in opposite orders, each by more than any stated margin, and it's otherwise too close to tell if one is within that margin. Signs are counted likewise. A percentage is null where the mean size is within the margin. Agreement between methods doesn't show that they're right.", "quantities": [{"quantity": "the reaction's energy, in eV", "methods_and_checks": ["Plane-wave PAW DFT. rev-vdW-DF2 made the structures and vibrations, from starts that learned potentials proposed, and r²SCAN+rVV10, optB88-vdW and RPBE are single points on those structures. optB88-vdW is close kin to rev-vdW-DF2, so their agreement shows little, and RPBE has no dispersion, so it binds large fragments too weakly. A star marks what is adsorbed. Each fragment is alone in its cell on a clean face, where a film that grows is crowded and rough. Energies are electronic, with no zero-point energy unless they say so. Against 9 binding energies of H, O and small molecules on Ru, Rh and Ir, derived from measurements, the mean absolute error was 0.33 eV (29% of the mean size) in rev-vdW-DF2, 0.49 (43%) in r²SCAN+rVV10, 0.33 (29%) in optB88-vdW and 0.29 (25%) in RPBE. In rev-vdW-DF2, all of them were too strong. RPBE's error is mostly that of NH₃ and two alkanes, which it binds too weakly or not at all. In rev-vdW-DF2, 7 differences between them of over 0.2 eV (0.61 on average) were 25% off, and 100% had the right sign. So rev-vdW-DF2 missed our pass mark (0.2 eV and 25%, with differences under 50% off and 85% right in sign). Trends between faces are barely tested. No measured case had a halogen, a precursor or a large ligand, or was on Mo or a compound."], "members": [{"member": "Ir(111)", "rev-vdW-DF2": 0.6, "r²SCAN+rVV10": 0.63, "optB88-vdW": 0.53, "RPBE": 0.37}, {"member": "Ir(211)", "rev-vdW-DF2": 0.25, "r²SCAN+rVV10": 0.08, "optB88-vdW": 0.26, "RPBE": 0.25}, {"member": "Rh(111)", "rev-vdW-DF2": 0.89, "r²SCAN+rVV10": 0.9, "optB88-vdW": 0.84, "RPBE": 0.74}, {"member": "Rh(211)", "rev-vdW-DF2": 0.15, "r²SCAN+rVV10": -0.06, "optB88-vdW": 0.28, "RPBE": 0.44}, {"member": "Ru(0001)", "rev-vdW-DF2": 0.99, "r²SCAN+rVV10": 1.03, "optB88-vdW": 1.03, "RPBE": 1.01}], "agreement": {"margin": 0.05, "all methods but RPBE": {"on_each_member's_sign": {"agree": 4, "disagree": 1}, "on_each_pair's_order": {"agree": 9, "disagree": 0, "too_close_to_tell": 1}}, "all methods": {"on_each_member's_sign": {"agree": 4, "disagree": 1}, "on_each_pair's_order": {"agree": 8, "disagree": 2}}, "r²SCAN+rVV10 against rev-vdW-DF2": {"on_each_member's_sign": {"agree": 4, "disagree": 1}, "on_each_pair's_order": {"agree": 10, "disagree": 0}, "mean_difference": -0.06, "mean_absolute_difference_as_percent_of_the_mean_size": 16.0, "mean_absolute_difference_in_changes_between_members_as_percent_of_their_mean_size": 30.2}, "optB88-vdW against rev-vdW-DF2": {"on_each_member's_sign": {"agree": 5, "disagree": 0}, "on_each_pair's_order": {"agree": 9, "disagree": 0, "too_close_to_tell": 1}, "mean_difference": 0.012, "mean_absolute_difference_as_percent_of_the_mean_size": 10.4, "mean_absolute_difference_in_changes_between_members_as_percent_of_their_mean_size": 21.1}, "RPBE against rev-vdW-DF2": {"on_each_member's_sign": {"agree": 5, "disagree": 0}, "on_each_pair's_order": {"agree": 8, "disagree": 2}, "mean_difference": -0.014, "mean_absolute_difference_as_percent_of_the_mean_size": 24.0, "mean_absolute_difference_in_changes_between_members_as_percent_of_their_mean_size": 52.2}}}, {"quantity": "the barrier, as the rise from the reactants to the highest of them, the top and the products, in eV", "methods_and_checks": ["Plane-wave PAW DFT. rev-vdW-DF2 made the structures and vibrations, from starts that learned potentials proposed, and r²SCAN+rVV10, optB88-vdW and RPBE are single points on those structures. optB88-vdW is close kin to rev-vdW-DF2, so their agreement shows little, and RPBE has no dispersion, so it binds large fragments too weakly. A star marks what is adsorbed. Each fragment is alone in its cell on a clean face, where a film that grows is crowded and rough. Energies are electronic, with no zero-point energy unless they say so. Against 15 barriers of small molecules on Ru, Rh, Ir and NiAl, derived from measurements (three are those of functionals that match molecular beams, one of them RPBE), the mean absolute error was 0.41 eV (46% of the mean size) in rev-vdW-DF2, 0.50 (55%) in r²SCAN+rVV10, 0.35 (39%) in optB88-vdW and 0.16 (18%) in RPBE. On average rev-vdW-DF2 put the 7 from the gas 0.56 eV (77%) too low, the 5 splittings on the surface 0.29 eV (31%) too low and the 3 recombinations 0.28 eV (22%) too high. In rev-vdW-DF2, 29 differences between them of over 0.2 eV (0.87 on average) were 58% off, and 86% had the right sign. So rev-vdW-DF2 missed our pass mark (0.2 eV and 25%, with differences under 50% off and 85% right in sign). RPBE met it. Trends between faces are barely tested. No measured case had a halogen, a precursor or a large ligand, or was on Mo or a silicide."], "members": [{"member": "Ir(111)", "rev-vdW-DF2": 1.67, "r²SCAN+rVV10": 1.87, "optB88-vdW": 1.56, "RPBE": 1.34}, {"member": "Ir(211)", "rev-vdW-DF2": 1.63, "r²SCAN+rVV10": 1.73, "optB88-vdW": 1.66, "RPBE": 1.63}, {"member": "Rh(111)", "rev-vdW-DF2": 1.73, "r²SCAN+rVV10": 1.83, "optB88-vdW": 1.74, "RPBE": 1.74}, {"member": "Rh(211)", "rev-vdW-DF2": 1.38, "r²SCAN+rVV10": 1.37, "optB88-vdW": 1.47, "RPBE": 1.65}, {"member": "Ru(0001)", "rev-vdW-DF2": 1.82, "r²SCAN+rVV10": 1.92, "optB88-vdW": 1.89, "RPBE": 1.89}], "agreement": {"margin": 0.05, "all methods but RPBE": {"on_each_member's_sign": {"agree": 5, "disagree": 0}, "on_each_pair's_order": {"agree": 7, "disagree": 1, "too_close_to_tell": 2}}, "all methods": {"on_each_member's_sign": {"agree": 5, "disagree": 0}, "on_each_pair's_order": {"agree": 5, "disagree": 2, "too_close_to_tell": 3}}, "r²SCAN+rVV10 against rev-vdW-DF2": {"on_each_member's_sign": {"agree": 5, "disagree": 0}, "on_each_pair's_order": {"agree": 7, "disagree": 0, "too_close_to_tell": 3}, "mean_difference": 0.098, "mean_absolute_difference_as_percent_of_the_mean_size": 6.2, "mean_absolute_difference_in_changes_between_members_as_percent_of_their_mean_size": 42.9}, "optB88-vdW against rev-vdW-DF2": {"on_each_member's_sign": {"agree": 5, "disagree": 0}, "on_each_pair's_order": {"agree": 9, "disagree": 0, "too_close_to_tell": 1}, "mean_difference": 0.018, "mean_absolute_difference_as_percent_of_the_mean_size": 3.8, "mean_absolute_difference_in_changes_between_members_as_percent_of_their_mean_size": 46.9}, "RPBE against rev-vdW-DF2": {"on_each_member's_sign": {"agree": 5, "disagree": 0}, "on_each_pair's_order": {"agree": 7, "disagree": 1, "too_close_to_tell": 2}, "mean_difference": 0.004, "mean_absolute_difference_as_percent_of_the_mean_size": 8.3, "mean_absolute_difference_in_changes_between_members_as_percent_of_their_mean_size": 129.6}}}]}